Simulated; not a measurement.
{"formula": "Ba2PoF2", "space_group": "I4/mmm", "property": "spin–orbit splittings at the band edges", "method": {"name": "r²SCAN with spin–orbit coupling", "program": "dft", "known_error": "In our tests on 11 semiconductors with no atom heavier than tellurium, r²SCAN's split-off energies were typically 5% under the measured ones (in Carrier and Wei, arXiv:cond-mat/0403409), while its gaps are usually too narrow, and its spin splittings have had only one test against measurement (Sakano et al., arXiv:1205.3005)."}, "notes": ["The bands, and so the gap, were made self-consistent with spin–orbit coupling, with no atom moved.", "The crystal has an inversion, which with time reversal keeps every level twofold, so no band's spins are split.", "Coordinates of k are in the reciprocal axes of the conventional cell.", "The remaining notes are on the crystal's structure and ground state.", "Nearly all the compounds of Po from which the hull is built are copies of like elements' compounds, so a missing competing phase is likelier than usual.", "Without spin–orbit coupling, the gap in r²SCAN+rVV10 of a compound of Pb, Bi or Po can be far wider than the real one, as it is in PbTe and Bi₂Te₃.", "With spin–orbit coupling a gap in r²SCAN+rVV10 is usually too narrow, so it needn't be nearer the real one than the gap without."], "structure": {"cell": {"a": 4.429, "c": 13.908}, "sites": [["Ba", "4e", 0, 0, 0.3539], ["Po", "2a", 0, 0, 0], ["F", "4d", 0, 0.5, 0.25]], "relaxed_in": "r²SCAN+rVV10", "starting_structure": "a guess, made by putting other elements into another crystal's structure, with its cell estimated from like compounds, by learned potentials and a fit to DFT's volumes"}, "values": {"r²SCAN_gap_without_the_coupling_eV": 2.44, "r²SCAN_gap_with_the_coupling_eV": 1.8, "valence_top_at": "Γ", "conduction_bottom_at": "zone-boundary point k = (0, 0, 1)", "valence_spin_splitting_meV": 0, "valence_spin_splitting_coefficient_α_eV_Å": 0, "conduction_spin_splitting_meV": 0, "conduction_spin_splitting_coefficient_α_eV_Å": 0}, "ground_state": {"method": "r²SCAN+rVV10", "program": "dft", "energy_above_hull_meV_per_atom": 0, "magnetic_order": "none"}, "notes_on_the_results": {"notes": ["Without the coupling, neither edge is a threefold level that lies clear of the other bands, so no split-off energy is given."]}, "run_times": {"this_property": ["r²SCAN single point, 2 runs (5 atoms): 6 s (75 k-points) and 12 s (288 k-points) on 4 vCPUs (Intel Xeon).", "r²SCAN single point with band energies, 2 runs (5 atoms, 75 k-points): 6 s (bands at 10 k-points) and 9 s (bands at 55 k-points) on 4 vCPUs (Intel Xeon).", "r²SCAN+SOC single point with band energies (5 atoms, 75 k-points, with a search for the band edges over many further k-points): 41 s on 16 vCPUs (Intel Xeon).", "Together these used 13 vCPU-minutes."]}}